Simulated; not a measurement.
{"formula": "TaHTe2", "space_group": "R3m", "property": "refractive index and optical absorption", "method": {"name": "r²SCAN with spin–orbit coupling, by independent particles, with the shift that would give HSE06's gap without the coupling, and without excitons, local fields or phonons", "program": "dft", "known_error": "In our tests it missed 15 measured gaps of compounds of Tl, Pb or Bi by 0.4 eV on average, mostly too low, and eight refractive indices were 4% too high."}, "notes": ["Each transition is smeared by 0.1 eV, which limits how well an onset is placed.", "Local fields would lower the index and the absorption most for light polarised perpendicular to its layers. In our tests on four layered semiconductors, that index less the one within the layers was 0.2 to 0.6 too high, so a large birefringence may be half the real one, and a small one many times too small or of the wrong sign.", "The onsets share the error of HSE06's gap. In our tests on 150 semiconductors to which it gave 1 to 4 eV, HSE06 missed the measured gap by 0.3 eV on average, and was up to about 1 eV too narrow in ionic ones.", "The remaining notes are on the crystal's structure and ground state.", "The gap in r²SCAN+rVV10 is typically 20 to 30% too narrow, by our tests.", "With spin–orbit coupling a gap in r²SCAN+rVV10 is usually too narrow, so it needn't be nearer the real one than the gap without."], "caution": "Some of these results are doubtful; see the notes after them.", "structure": {"cell": {"a": 3.595, "c": 22.119}, "sites": [["Ta", "3a", 0, 0, 0], ["H", "3a", 0, 0, 0.3331], ["Te", "3a", 0, 0, 0.5797], ["Te", "3a", 0, 0, 0.7535]], "relaxed_in": "r²SCAN+rVV10", "starting_structure": "a guess, made by putting other elements into a known structure and scaling its cell"}, "values": {"refractive_index_at_long_wavelengths": 3.48, "electronic_permittivity": 12.1, "refractive_index_at_589_nm": 4.28, "refractive_index_at_589_nm_by_polarisation": {"across c": 4.51, "along c": 3.8}, "birefringence_at_long_wavelengths": 0.335, "birefringence_at_589_nm": 0.703, "abbe_number": null, "onset_of_direct_absorption_at_1_per_μm_eV": 2.1, "onset_above_band_gap_eV": 0.53, "onset_of_direct_absorption_at_10_per_μm_eV": 2.35, "direct_absorption_at_589_nm_per_μm": 1.7, "efficiency_of_an_ideal_solar_cell_0.5_μm_thick_by_direct_absorption_percent": 14.2}, "ground_state": {"method": "r²SCAN+rVV10", "program": "dft", "energy_above_hull_meV_per_atom": 0, "magnetic_order": "none"}, "notes_on_the_results": {"notes": ["Every transition is moved up by 0.37 eV, which without the coupling would make the least direct gap 2.32 eV, as in HSE06. The coupling narrows r²SCAN's least direct gap by 0.21 eV, to 1.73 eV, which the shift makes 2.10 eV. It narrows r²SCAN's band gap by 0.26 eV, and the same change turns the 1.83 eV in HSE06 into 1.57 eV.", "The absorption at 589 nm is rough: near that height above the edge, a sum on this k-mesh without the coupling is up to 80% off the converged absorption. The absorption that is given below without the coupling is the converged one.", "The polarisations' onsets lie close together: their spread, from where one reaches 1 per μm to where all do, is 0.03 eV.", "Up to 9 eV, the mean ε₂, smoothed by 0.1 eV, has peaks of 18 at 3.4 eV and 20 at 4.3 eV.", "Light of 589 nm lies above the direct gap, so the index there is the real part of a complex one, which we haven't tested and which can change fast with the wavelength. The mean index rises by 0.6070 from 656 to 486 nm, for an Abbe number of 5.4, which doesn't count, since the crystal absorbs at or near those wavelengths.", "Sunlight (AM1.5G) offers 26.4 mA/cm² above the band gap of 1.57 eV, of which a film 500 nm thick on a mirror, with no reflection at its front, absorbs 12.3 by direct transitions. With only the radiative loss of a perfect absorber with that gap, a film's efficiency would be 14.2%. With so indirect a gap a real film also absorbs with a phonon's help, as silicon does, and could be far more efficient.", "Without the coupling, by the same functional and shift, absorption would reach 1 per μm at 2.32 eV, which is 0.49 eV above its band gap of 1.83 eV; the index at 589 nm would be 4.08; a film's efficiency would be 12.1%."]}, "run_times": {"this_property": ["r²SCAN single point, 2 runs (4 atoms): 7 s (100 k-points) and 12 s (512 k-points) on 4 vCPUs (Intel Xeon).", "r²SCAN single point with band energies, 3 runs (4 atoms, 100 k-points): from 9 s (bands at 75 k-points) to 13 s (bands at 49 k-points) on 4 vCPUs (Intel Xeon), summing to 35 s.", "HSE06 single point with band energies (4 atoms, 256 k-points, bands at 6 k-points): 29 s on 16 vCPUs (Intel Xeon).", "r²SCAN+SOC single point with band energies (4 atoms, 100 k-points, with a search for the band edges over many further k-points): 31 s on 4 vCPUs (Intel Xeon).", "r²SCAN+SOC single point with independent-particle optics (4 atoms, 196 k-points, 42,336-point k-mesh for the optics, 90 bands): 7.2 min on 16 vCPUs (Intel Xeon).", "r²SCAN single point with independent-particle optics (4 atoms, 196 k-points, 42,336-point k-mesh for the optics, 45 bands): 86 s on 16 vCPUs (Intel Xeon).", "r²SCAN single point with independent-particle optics (4 atoms, 242 k-points, 121-point k-mesh for the optics, 45 bands, k·p interpolation between the k-points): 28 s on 4 vCPUs (Intel Xeon).", "Together these used 2.6 vCPU-hours."]}}